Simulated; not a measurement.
{"formula": "Ba3ZnGe2O8", "space_group": "P-3m1", "property": "phonon spectrum", "method": {"name": "harmonic phonons by finite displacements in r²SCAN", "program": "Our DFT code for the forces and phonopy 4.13 for the interpolation, with our own scripts for the force constants and sums", "known_error": "In our tests of r²SCAN, 11 of 136 crystals with a measured structure had an imaginary mode, and in 7 crystals whose lowest mode was at 20i to 73i cm⁻¹, VASP's lay within 9 cm⁻¹ of it."}, "notes": ["The force constants are from frozen waves at 4 distinct wavevectors, on a superlattice that is at least 11 Å across.", "The LO–TO splitting is from Born charges and ε∞ found by perturbation theory in our DFT code with r²SCAN.", "The optical frequencies at Γ are without the shift of the longitudinal modes.", "The zone's boundary is listed only where a wave doubles the cell.", "The dispersion's lines are in the reciprocal axes of the conventional cell, and run from Γ up to the wave that doubles the primitive cell. A point with * is interpolated, which is least sure for the lowest branches, and can make a real mode imaginary. At ζ = 0 the longitudinal modes have their shift for that direction.", "A negative frequency is an imaginary one.", "The remaining notes are on the crystal's structure and ground state.", "The gap in r²SCAN is typically 20 to 30% too narrow, by our tests."], "caution": "Some of these results are doubtful; see the notes after them.", "values": {"has_imaginary_modes": true, "most_imaginary_frequency_cm-1": -61, "most_imaginary_at": "A", "highest_frequency_cm-1": 874, "optical_frequencies_at_gamma_cm-1": [-41, -41, 86, 86, 97, 98, 98, 103, 138, 138, 139, 139, 142, 145, 145, 149, 173, 173, 173, 208, 217, 280, 280, 300, 300, 326, 326, 339, 348, 348, 404, 643, 643, 675, 675, 741, 778, 802, 820], "highest_longitudinal_frequency_at_gamma_cm-1": 873, "frequencies_at_zone_boundary_cm-1": {"A": [-61, -61, 48, 48, 53, 53, 104, 104, 109, 125, 132, 136, 136, 136, 136, 137, 142, 162, 162, 174, 182, 182, 217, 225, 282, 282, 286, 286, 338, 338, 342, 342, 381, 424, 643, 643, 676, 676, 760, 775, 806, 874], "M": [-38, 35, 44, 67, 75, 89, 91, 91, 95, 100, 116, 125, 142, 149, 158, 162, 173, 176, 185, 189, 198, 211, 222, 229, 266, 282, 297, 313, 320, 351, 355, 373, 395, 405, 644, 675, 698, 719, 742, 782, 805, 810], "L": [40, 54, 60, 82, 86, 92, 96, 110, 116, 121, 123, 134, 135, 141, 151, 154, 165, 171, 175, 183, 203, 204, 219, 230, 277, 284, 295, 327, 334, 337, 342, 344, 399, 406, 644, 676, 704, 715, 733, 776, 815, 824]}, "dispersion_cm-1": {"(ζ, 0, 0)": {"ζ = 0": [-41, 0, 0, 0, 49, 86, 86, 97, 98, 103, 109, 138, 138, 139, 142, 145, 145, 145, 149, 173, 173, 208, 217, 230, 279, 280, 300, 300, 326, 339, 348, 348, 401, 404, 643, 643, 675, 741, 744, 778, 802, 820], "ζ = 1/4*": [-37, 33, 38, 56, 71, 84, 89, 95, 99, 102, 115, 131, 139, 140, 147, 151, 162, 164, 164, 194, 198, 203, 203, 225, 272, 284, 301, 305, 323, 341, 350, 370, 391, 408, 644, 665, 675, 736, 742, 780, 803, 816], "ζ = 1/2": [-38, 35, 44, 67, 75, 89, 91, 91, 95, 100, 116, 125, 142, 149, 158, 162, 173, 176, 185, 189, 198, 211, 222, 229, 266, 282, 297, 313, 320, 351, 355, 373, 395, 405, 644, 675, 698, 719, 742, 782, 805, 810]}, "(ζ, ζ, 0)": {"ζ = 0": [-41, 0, 0, 0, 49, 86, 86, 97, 98, 103, 109, 138, 138, 139, 142, 145, 145, 145, 149, 173, 173, 208, 217, 230, 279, 280, 300, 300, 326, 339, 348, 348, 401, 404, 643, 643, 675, 741, 744, 778, 802, 820], "ζ = 1/3*": [-33, 40, 40, 72, 72, 81, 85, 97, 97, 113, 124, 124, 150, 160, 160, 172, 174, 175, 175, 188, 188, 199, 237, 237, 269, 284, 284, 321, 329, 351, 351, 372, 399, 399, 662, 662, 701, 729, 729, 782, 807, 807], "ζ = 1/2": [-38, 35, 44, 67, 75, 89, 91, 91, 95, 100, 116, 125, 142, 149, 158, 162, 173, 176, 185, 189, 198, 211, 222, 229, 266, 282, 297, 313, 320, 351, 355, 373, 395, 405, 644, 675, 698, 719, 742, 782, 805, 810]}, "(0, 0, ζ)": {"ζ = 0": [-41, -41, 0, 0, 0, 86, 86, 98, 98, 103, 106, 138, 138, 139, 139, 142, 145, 145, 162, 173, 173, 173, 217, 260, 279, 279, 300, 300, 326, 326, 348, 348, 404, 411, 643, 643, 675, 675, 759, 778, 802, 873], "ζ = 1/4*": [-53, -53, 26, 26, 69, 73, 73, 102, 102, 114, 117, 134, 134, 139, 139, 142, 155, 156, 156, 173, 176, 176, 214, 247, 280, 280, 294, 294, 332, 332, 346, 346, 390, 420, 643, 643, 675, 675, 759, 776, 804, 873], "ζ = 1/2": [-61, -61, 48, 48, 53, 53, 104, 104, 109, 125, 132, 136, 136, 136, 136, 137, 142, 162, 162, 174, 182, 182, 217, 225, 282, 282, 286, 286, 338, 338, 342, 342, 381, 424, 643, 643, 676, 676, 760, 775, 806, 874]}}, "density_of_states": {"bin_width_cm-1": 50, "percent_of_modes": [4, 12, 17, 16, 7, 7, 9, 5, 2, 0, 0, 0, 2, 5, 5, 3, 5, 0], "percent_imaginary": 1.7}, "mean_frequency_cm-1": null, "zero_point_energy_meV_per_atom": null, "vibrational_entropy_J_per_K_mol_atoms": null, "isochoric_heat_capacity_J_per_K_mol_atoms": null}, "structure": {"cell": {"a": 5.727, "c": 7.393}, "sites": [["Ba", "1a", 0, 0, 0], ["Ba", "2d", "1/3", "2/3", 0.342], ["Zn", "1b", 0, 0, 0.5], ["Ge", "2d", "1/3", "2/3", 0.7744], ["O", "2d", "1/3", "2/3", 0.0066], ["O", "6i", 0.1687, 0.8313, 0.6803]], "relaxed_in": "r²SCAN", "starting_structure": "a calculated one from the Alexandria database"}, "ground_state": {"method": "r²SCAN", "program": "our DFT code", "energy_above_hull_meV_per_atom": 42, "magnetic_order": "none"}, "notes_on_the_results": {"notes": ["There are imaginary modes at 3 of the 4 wavevectors that were calculated. The lowest calculated mode is 61i cm⁻¹ at A. It has 68% of its kinetic energy on O and 30% on Ba, and moves the atoms mostly perpendicular to c. O moves furthest. So the crystal would distort at 0 K, unless zero-point motion prevents it. Heat can make such a structure stable, which harmonic phonons can't show.", "The sums over the modes don't count as values, since they need every mode to be real. With every imaginary mode, which is 1.7% of all, taken as a real one of the same size, the sums over the zone give a mean frequency of 294 cm⁻¹, a zero-point energy of 54.7 meV per atom, and at 298 K an entropy of 27.2 and a heat capacity of 20.4 J/(K·mol of atoms). The lowest gap in the spectrum runs from 260 to 266 cm⁻¹."]}, "run_times": {"this_property": ["Our DFT code, r²SCAN single point, 15 runs (14 atoms, 4×4×4 k-mesh): 9 to 41 s each on 4 vCPUs, summing to 5.3 min.", "Our DFT code, r²SCAN single point, 34 runs (28 atoms, 32 k-points): 6 to 34 s each on 16 vCPUs, summing to 6.6 min.", "Our DFT code, r²SCAN DFPT permittivity and Born charges with their ground state (14 atoms, 48 k-points, further k-points of its own for the field's response): 7 s on 16 vCPUs (AMD EPYC).", "phonopy, phonon spectrum and thermal properties from given force constants (14 atoms): 6 s on 4 vCPUs (AMD EPYC).", "phonopy, phonon density of states from given force constants (14 atoms): 3 s on 4 vCPUs (AMD EPYC).", "phonopy, phonon dispersion from given force constants (14 atoms): 3 s on 4 vCPUs (AMD EPYC).", "Together these used 2.2 vCPU-hours."]}}